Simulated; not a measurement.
{"formula": "InTe5", "space_group": "Cm", "property": "surface energy and work function", "of": {"face": "(0 0 1)", "terminations": ["Te, with Te at 1.86 Å, Te at 3.73 Å and Te at 5.92 Å beneath it as cut", "Te, with In at 1.65 Å, Te at 3.32 Å and Te at 5.51 Å beneath it as cut"]}, "method": {"name": "r²SCAN+rVV10 on a slab", "program": "dft", "known_error": "In our r²SCAN tests, work functions were 0.2 eV too low on average and up to 0.7 (37 faces of 16 crystals), and five elements' mean surface energies within 21% of measurement; compounds' are untested."}, "notes": ["The surface stress is rough: in our test on one face of a metal, it went from 0.8 to 1.9 N/m with the mesh and the thickness.", "The cut breaks 12.2 Te–Te (3.22 Å) bonds per nm², for the two new faces together.", "The slab's two sides differ, so its energy and stress are their means, and any pair of numbers is in the order of the terminations.", "The slab is bare and stoichiometric. A learned potential (PET-OMat) chose its cut and starting positions, from which r²SCAN+rVV10 relaxed it, with its middle held. A reconstruction may have been missed, and no other thickness was tried.", "The values leave out spin–orbit coupling."], "caution": "Some of these results are doubtful; see the notes after them.", "values": {"mean_surface_energy_J_per_m2": 0.33, "work_function_eV": [5.21, 5.48], "mean_tensile_surface_stress_averaged_over_directions_N_per_m": 0.8, "outer_atoms_move_out_from_slab_middle_A": [{"Te": -0.06}, {"Te": 0.06}]}, "structure": {"cell": {"a": 7.646, "b": 4.275, "c": 11.483, "beta": 91.01}, "sites": [["In", "2a", 0, 0, 0], ["Te", "2a", 0.0676, 0, 0.4991], ["Te", "2a", 0.3209, 0, 0.8567], ["Te", "2a", 0.3675, 0, 0.3366], ["Te", "2a", 0.6576, 0, 0.1462], ["Te", "2a", 0.7026, 0, 0.6614]], "relaxed_in": "r²SCAN+rVV10", "starting_structure": "a calculated one from the Alexandria database", "slab": {"atoms": 6, "thickness_A": 11.5, "surface_cell": {"a": 4.28, "b": 4.38, "gamma": 119.2}}}, "ground_state": {"method": "r²SCAN+rVV10", "program": "dft", "energy_above_hull_meV_per_atom": 97, "magnetic_order": "none"}, "notes_on_the_results": {"notes": ["The atoms of so soft a crystal can stay where the learned potential left them, with forces under the limit, so the outer atoms' moves are unsure.", "Another cut of this face gives 0.35 J/m², as the mean of its two sides.", "The remaining notes are on the crystal's structure and ground state.", "The crystal's relaxation moved far from the starting structure."]}, "run_times": {"this_property": ["The learned potential PET-OMat, first guess at the structure, which DFT may not use (6 atoms): 11 s on 4 vCPUs (AMD EPYC).", "The learned potential PET-OMat, screening and relaxations of candidate slabs, 3 runs (at most 112 atoms): from 29 s (1 face) to 4.9 min (15 faces) on 16 vCPUs (AMD EPYC), summing to 7.4 min.", "r²SCAN+rVV10 relaxation in a fixed cell, 5 runs (cell with vacuum): from 90 s (12 atoms, 45 k-points, 11 steps) to 9.9 min (60 atoms, 18 k-points, 13 steps) on 16 vCPUs, summing to 21 min.", "r²SCAN+rVV10 relaxation in a fixed cell (6 atoms, 81 k-points, cell with vacuum, 6 steps): 69 s on 4 vCPUs (AMD EPYC 7R32).", "r²SCAN+rVV10 single point, 7 runs: from 36 s (6 atoms, 1,105 k-points) to 3.8 min (60 atoms, 26 k-points, cell with vacuum) on 16 vCPUs, summing to 10 min.", "r²SCAN+rVV10 single point, 4 runs: from 36 s (6 atoms, 169 k-points, cell with vacuum) to 3.3 min (12 atoms, 546 k-points) on 4 vCPUs, summing to 6.4 min.", "Together these used 11 vCPU-hours.", "These runs were for 6 cuts of its faces together."]}}